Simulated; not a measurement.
{"formula": "Mg2Al4Si5O18", "space_group": "Cccm", "property": "vacancy", "of": {"defect": "Si vacancy", "site": ["Si", "4a", 0, 0, 0.25], "charge": 0}, "method": {"name": "r²SCAN supercell, relaxed in a fixed cell", "program": "dft", "known_error": "In 25 pure metals the vacancy's energy was 0.3 eV from the measured one on average and up to 1.1 eV off, and five vacancies other than O's in compounds with a gap were 0.2 to 1.1 eV too low; no alloy or metallic compound was checked, and of magnetic compounds only two oxides, whose O vacancies were 0.3 and 0.9 eV too high."}, "notes": ["It is in a supercell of 116 atoms that repeats every 9.8 Å.", "In the compound the chemical potential of Si is at most its element's, and wherever it is lower, the vacancy costs less by as much.", "Only the neutral defect was calculated, though in a crystal with a gap a charged one may cost less.", "An element's sites are numbered in the order in which the structure lists them.", "The remaining notes are on the crystal's structure and ground state.", "The gap in r²SCAN is typically 20 to 30% too narrow, by our tests."], "caution": "Some of these results are doubtful; see the notes after them.", "structure": {"cell": {"a": 9.721, "b": 17.09, "c": 9.37}, "sites": [["Mg", "8h", 0, 0.1624, 0.25], ["Al", "8k", 0.25, 0.25, 0.25], ["Al", "8l", 0.1916, 0.0508, 0], ["Si", "4a", 0, 0, 0.25], ["Si", "8l", 0.0781, 0.3071, 0], ["Si", "8l", 0.2381, 0.6355, 0], ["O", "8l", 0.0797, 0.6648, 0], ["O", "8l", 0.1851, 0.3774, 0], ["O", "8l", 0.2499, 0.5435, 0], ["O", "16m", 0.0836, 0.0625, 0.1511], ["O", "16m", 0.1028, 0.2524, 0.1413], ["O", "16m", 0.189, 0.1737, 0.3584]], "relaxed_in": "r²SCAN", "starting_structure": "a calculated one from the Materials Project"}, "values": {"formation_energy_with_its_atom_put_in_its_element_eV": 14.51, "element_as": "Si (space group Fd-3m)", "change_of_net_moment_muB": 0.0}, "ground_state": {"method": "r²SCAN", "program": "dft", "energy_above_hull_meV_per_atom": 0, "magnetic_order": "none"}, "notes_on_the_results": {"notes": ["Of the sites that DFT relaxed, the cheapest is Si1. With no atom moved, it would take 18.70 eV in a run without spin, and perhaps far less with spin.", "Relaxing moves the nearest atoms: 4 O by 0.14 Å inwards. That counts only the distance from the site, and the whole move is up to 0.71 Å. The distances that shorten by 0.4 Å or more, to under 3.6 Å, are 2 O–O from 2.69 to 1.50 Å, 4 Al–O from 3.59 to 2.83 Å, 4 Mg–O from 4.04 to 3.27 Å, 2 O–O from 3.56 to 3.14 Å and 4 O–O from 3.90 to 3.38 Å.", "The crystal's gap in r²SCAN is 5.62 eV, and the vacancy leaves 6.0 electrons in it, about 0.5 eV above the valence band, and 4.0 empty states in it, about 4.8 eV above the valence band. Further filled levels lie up to about 0.3 eV above the valence band.", "A learned potential (PET-OMat) gave DFT its first guess. It also pushed the atoms around this vacancy to look for other minima, and the lowest that it reached in that way led DFT to the same energy as another starting structure. From the undistorted crystal, DFT reached the same energy. Six further starting structures for DFT, on one of the sites, had a new bond or two between the vacancy's anions, or one anion moved into the empty site. Those gave no clearly lower form. Also relaxed: Si1 from a starting structure with an anion in the empty site, 0.83 eV higher (its largest move is O's 1.76 Å, its shortest new contact is O–O at 1.44 Å and its highest filled level lies about 2.1 eV above the valence band); Si1 from a starting structure with bonded anions, 1.30 eV higher (its largest move is O's 1.32 Å, its shortest new contact is O–O at 1.32 Å and its highest filled level lies about 1.5 eV above the valence band); Si1 from a starting structure with bonded anions, 1.33 eV higher (its largest move is O's 2.71 Å, its shortest new contact is O–O at 1.45 Å and its highest filled level lies about 2.3 eV above the valence band); Si1 from a starting structure with bonded anions, 2.68 eV higher. Further sites were relaxed only with that potential, which puts Si2 higher, though it can misrank them, but can't rule out Si3.", "The remaining notes are on the crystal's structure and ground state.", "Learned potentials relaxed some other structures of this formula and put them higher, and DFT didn't calculate them, so one may still be lower."]}, "run_times": {"this_property": ["The learned potential PET-OMat, relaxations of a supercell with a vacancy (115 atoms, 3 defect positions): 3.3 min on 16 vCPUs (AMD EPYC).", "r²SCAN relaxation in a fixed cell, 11 runs (4 k-points): from 37 s (115 atoms, 8 steps) to 3.9 min (115 atoms, spin-polarised, 8 steps) on 16 vCPUs (Intel Xeon), summing to 17 min.", "r²SCAN single point, 21 runs: from 13 s (58 atoms, 24 k-points) to 89 s (115 atoms, 4 k-points, spin-polarised) on 16 vCPUs (Intel Xeon), summing to 16 min.", "r²SCAN single point (58 atoms, 8 k-points): 43 s on 4 vCPUs (Intel Xeon).", "Together these used 9.7 vCPU-hours.", "Its runs, timed or not, include those on the perfect crystal, but not any shared ones behind its element's energy."]}}